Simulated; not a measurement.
{"formula": "Ca2Pd2Si", "space_group": "Fdd2", "property": "orbital make-up of the electronic states", "method": {"name": "r²SCAN, with Löwdin's projections of the states", "program": "our DFT code", "known_error": "In our tests on 61 crystals, our DFT code and VASP agreed within 0.05 eV on a centre and 1 point on a share nine times in ten, but another choice of orbitals often changes a share by 10 to 60% of itself, and typically moves a centre by 0.1 eV, or by 0.3 for an early metal's d and 0.7 for a metal's p."}, "notes": ["Our DFT code projects the states on free atoms' orbitals, made orthogonal by Löwdin's method, and our own script averages over energy, so counts and shares are approximate.", "A shell's centre is the mean energy of the middle 80% of its filled states, over all its element's atoms, and its marks are the means around their 10% and 90% points. Its count includes its share of the bonds, so a formally empty shell has one too.", "Energies are from the Fermi level, and states are counted down to −12 eV, or −17 for Si 3p. A shell may have gaps between its marks, so its centre is a mean and needn't be a level. Weight in a distant band can pull a mark far out, and the centre too.", "Densities of states are of both spins, and are converged to about 5%, except beside narrow peaks and in dips. Those at the Fermi level are averaged over about 0.1 eV, so beside a steep edge they take in its tail.", "The rest of the states lies in shells that aren't named, such as most elements' outer s, or in no orbital, as between the atoms. Most metals' empty p shells aren't projected on, so their neighbours' counts and shares take in part of that weight.", "The empty d shell of Ca is projected on for the shares, and not for the counts.", "The d shell of Ca is wide enough to take in part of the neighbours' states, so its weight at the Fermi level can be too high."], "values": {"filled_shells": {"Pd 4d": {"electrons_per_atom": 9.5, "centre_eV": -3.64, "lower_mark_eV": -4.9, "upper_mark_eV": -2.4}, "Si 3p": {"electrons_per_atom": 3.5, "centre_eV": -2.97, "lower_mark_eV": -5.2, "upper_mark_eV": -0.7}}, "states_at_the_fermi_level_per_eV_per_atom": 0.25, "mean_states_per_eV_per_atom_in_ranges_from_the_fermi_level": {"−1.5 to 0 eV": 0.38, "−0.3 to 0 eV": 0.19, "0 to 0.3 eV": 0.56, "0 to 1.5 eV": 0.59}, "shares_at_the_fermi_level_percent": {"Ca 3d": 29, "Si 3p": 22, "Pd 4d": 16, "the rest": 33}, "states_at_the_fermi_level_per_eV_per_atom_of_its_element": {"Ca 3d": 0.18, "Pd 4d": 0.099, "Si 3p": 0.28}}, "structure": {"cell": {"a": 9.905, "b": 15.155, "c": 5.597}, "sites": [["Ca", "16b", 0.0839, 0.2033, 0], ["Pd", "16b", 0.0925, 0.1276, 0.4958], ["Si", "8a", 0, 0, 0.2769]], "relaxed_in": "r²SCAN", "starting_structure": "a calculated one, made by putting other elements into a structure from the Materials Project or the Crystallography Open Database and relaxing it with the learned potential PET-OMat"}, "ground_state": {"method": "r²SCAN", "program": "our DFT code", "energy_above_hull_meV_per_atom": 0, "magnetic_order": "none"}, "notes_on_the_results": {"notes": ["Within 1.5 eV of the Fermi level the density of states, per eV and atom and averaged over about 0.1 eV, is highest (0.70) at +1.30 eV. Within 1.5 eV of the Fermi level it is lowest (0.16) at −0.10 eV."]}, "run_times": {"this_property": ["Our DFT code, r²SCAN single point with density of states, 2 runs (10 atoms, 8×8×8 k-mesh, 14×14×14 k-mesh for the density of states): 69 to 80 s each on 16 vCPUs (AMD EPYC).", "Of these, the runs added for the analysis of the shells (methods run: r²SCAN) used 18 vCPU-minutes.", "Of these, the runs added for the analysis of the Fermi level (methods run: r²SCAN) used 21 vCPU-minutes.", "A calculation may also rest on runs that weren't added for it."]}}